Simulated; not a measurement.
{"material": "AuGa on AlN(0001)", "family": "contacts to nitride semiconductors", "design": {"semiconductor": "AlN", "face": "(0001)", "contact": "AuGa"}, "name": "AuGa on AlN(0001)", "semiconductor": "AlN", "semiconductor_face": "(0001)", "contact": "AuGa", "contact_structure": "relaxed from COD 9008926", "contact_space_group": "Pnma", "spin": "none, so any magnetic order is left out", "terminating_element": null, "segregated_element": null, "method": "Periodic cells of alternating semiconductor and contact, each with two interfaces and its own orientation of the contact, which takes the strain. The learned potential PET-MAD chose each cell's endings and arrangement. Our DFT code then relaxed all but the semiconductor's middle in r²SCAN (PAW, 480 eV). A barrier joins r²SCAN's Fermi level to the bulk's HSE06 band edges through the electrostatic potential in that middle, with spin–orbit coupling in the valence edge. It is the named face's, and the interface energy is the mean of that face's and the opposite one's. The interface energy is against the bulk semiconductor and the strained contact, whose strain energy is the learned potential's, at the chemical potentials given, which are in the middle of any range that is left free, and against the pure element for any added atoms. That with no reservoir has each cell at the potentials that favour it least, of those that the two crystals allow. A relaxation has settled once its forces are under 0.12 eV/Å and the next step promises under 0.03 eV, or once they are under 0.35 eV/Å and two steps have gained under 0.03 eV.", "check_against_measurements": {"summary": "This method failed its comparison with measurements on such contacts. Against published electron barriers of 13 contacts on GaN and AlN, it was 1.16 eV off (root mean square), though studies of n-type and p-type layers differ by more than that among themselves. Within one study, the difference between two contacts was 1.00 eV off, which is worse than the 0.42 eV of predicting none. AlGaN₂, BN, most compounds and interface energies are unchecked. That comparison came before the search was made to favour stoichiometric faces, and a rerun of most of its cases was still worse than predicting none. The calculated gaps of GaN and AlN are 3.15 and 5.61 eV, against a measured 3.43 (Liu et al., MRS Proceedings) and 6.02 (Physical Review B 82, 075208, 2010). So these values are this method's, and aren't known to be a real contact's.", "properties": {}}, "notes": ["on this polar face the barrier is rough, as the potential's slope in the semiconductor's middle is followed in a straight line to the face", "every interface is clean and at 0 K; the search lets the outer 3 to 4 Å of each crystal mix, which for a reactive metal can take up most or all of the contact, as that may be only 11 Å thick", "the search is short and can miss the lowest arrangement, and the barriers have no image lowering or band bending", "the k-mesh is shifted to leave out the zone's centre, so states at a band's very edge aren't sampled; a negative barrier means that the Fermi level lies in the band, and its size is rough", "VASP supplied the band edges' small steps from the k-mesh to the true extrema, and the spin–orbit shift", "in choosing the cells, any more or less N than a stoichiometric face has was priced at whichever end of the semiconductor's range of chemical potentials favours it least", "the search could add or remove outer atoms, so the element that meets the contact needn't be the one that usually ends this face"], "electron_barrier_eV": 2.55, "hole_barrier_eV": 3.06, "hse06_band_gap_eV": 5.61, "interface_energy_J_per_m2": 1.71, "interface_energy_with_no_reservoir_J_per_m2": 1.76, "values_are": "means over the cells", "cells_without_a_result": 0, "barrier_standard_error_eV": 0.19, "barrier_standard_error_is": "from the 0.27 eV by which such a contact's cells usually scatter", "chemical_potentials_against_the_elements_eV": {"Al": -1.63, "N": -1.63, "Au": -0.22, "Ga": -0.22}, "cells": [{"contact_face": "(100)", "contact_strains_percent": [-0.5, -2.2], "area_angstrom2": 66.8, "formula": "Al72Au30Ga30N72", "electron_barrier_eV": 2.58, "hole_barrier_eV": 3.03, "interface_energy_J_per_m2": 1.61, "rough_electron_barrier_at_the_opposite_face_eV": 2.78, "k_mesh": [4, 4, 1], "largest_force_eV_per_angstrom": 0.021, "relaxation_settled": true, "thickest_mixed_layer_angstrom": 0.0, "contact_atoms": 60, "contact_atoms_over_3.6_angstrom_from_the_semiconductors": 43, "structure_from_the_learned_potential": {"lattice_angstrom": [[6.212, 0.0, 0.0], [0.0, 10.759, 0.0], [0.837, -4.245, 38.801]], "species": ["Ga", "Ga", "Ga", "Au", "Au", "Au", "Au", "Au", "Au", "Ga", "Ga", "Ga", "Ga", "Ga", "Ga", "N", "N", "N", "N", "N", "N", "N", "N", "Al", "Al", "Al", "Al", "Al", "Al", "Al", "Al", "N", "N", "N", "N", "N", "N", "N", "N", "Al", "Al", "Al", "Al", "Al", "Al", "Al", "Al", "N", "N", "N", "N", "N", "N", "N", "N", "Al", "Al", "Al", "Al", "Al", "Al", "Al", "Al", "N", "N", "N", "N", "N", "N", "N", "N", "Al", "Al", "Al", "Al", "Al", "Al", "Al", "Al", "N", "N", "N", "N", "N", "N", "N", "N", "Al", "Al", "Al", "Al", "Al", "Al", "Al", "Al", "N", "N", "N", "N", "N", "N", "N", "N", "Al", "Al", "Al", "Al", "Al", "Al", "Al", "Al", "N", "N", "N", "N", "N", "N", "N", "N", "Al", "Al", "Al", "Al", "Al", "Al", "Al", "Al", "N", "N", "N", "N", "N", "N", "N", "N", "Al", "Al", "Al", "Al", "Al", "Al", "Al", "Al", "N", "N", "N", "N", "N", "N", "N", "N", "Al", "Al", "Al", "Al", "Al", "Al", "Al", "Al", "Au", "Au", "Au", "Au", "Au", "Au", "Ga", "Ga", "Ga", "Ga", "Ga", "Ga", "Au", "Au", "Au", "Au", "Au", "Au", "Ga", "Ga", "Ga", "Ga", "Ga", "Ga", "Au", "Au", "Au", "Au", "Au", "Au", "Ga", "Ga", "Ga", "Ga", "Ga", "Ga", "Au", "Au", "Au", "Au", "Au", "Au", "Ga", "Ga", "Ga"], "cartesian_positions_angstrom": [[0.267, 4.074, -14.778], [0.263, 1.303, -14.772], [5.967, 8.065, -14.528], [3.867, 4.178, -13.977], [3.855, 1.202, -13.954], [1.53, 6.072, -13.859], [1.511, 10.051, -13.851], [1.159, 2.658, -12.652], [4.754, 8.068, -12.326], [5.933, 5.648, -12.22], [5.928, 10.489, -12.191], [4.878, 2.703, -12.205], [1.894, 8.055, -12.225], [3.353, 5.788, -12.133], [3.337, 10.338, -12.126], [1.548, 2.684, -10.333], [6.195, 5.387, -10.295], [4.662, 2.69, -10.296], [6.19, 10.746, -10.264], [1.569, 8.063, -10.276], [3.109, 5.408, -10.252], [3.11, 10.727, -10.246], [4.661, 8.072, -10.067], [1.548, 4.461, -9.748], [3.08, 1.795, -9.741], [0.027, 1.794, -9.699], [4.654, 4.483, -9.662], [1.541, 9.857, -9.657], [0.011, 7.176, -9.636], [4.661, 9.857, -9.572], [3.108, 7.184, -9.582], [1.551, 4.481, -7.829], [3.105, 1.793, -7.826], [0.0, 1.791, -7.805], [4.659, 4.48, -7.788], [1.547, 9.86, -7.776], [0.019, 7.163, -7.754], [3.094, 7.168, -7.721], [4.659, 9.877, -7.714], [1.555, 2.693, -7.204], [4.656, 2.681, -7.19], [0.009, 5.368, -7.173], [3.096, 5.365, -7.168], [3.097, 0.014, -7.164], [4.666, 8.064, -7.156], [0.004, 0.012, -7.151], [1.55, 8.072, -7.135], [0.004, 0.005, -5.269], [3.1, 0.005, -5.276], [1.554, 2.69, -5.3], [6.213, 5.372, -5.281], [4.658, 2.685, -5.293], [3.104, 5.37, -5.278], [1.552, 8.074, -5.257], [4.662, 8.066, -5.268], [4.658, 9.864, -4.678], [1.553, 9.866, -4.666], [6.214, 1.797, -4.678], [4.659, 4.477, -4.679], [3.104, 1.796, -4.678], [1.552, 4.477, -4.676], [6.212, 7.168, -4.672], [3.107, 7.168, -4.675], [4.659, 9.863, -2.781], [1.553, 9.863, -2.781], [6.212, 1.793, -2.781], [4.659, 4.483, -2.781], [3.106, 1.793, -2.781], [1.553, 4.483, -2.781], [6.212, 7.173, -2.781], [3.106, 7.173, -2.781], [0.0, 0.0, -2.193], [3.106, 0.0, -2.193], [1.553, 2.69, -2.193], [6.212, 5.38, -2.193], [4.659, 2.69, -2.193], [3.106, 5.38, -2.193], [1.553, 8.069, -2.193], [4.659, 8.069, -2.193], [0.0, 0.0, -0.294], [3.106, 0.0, -0.294], [1.553, 2.69, -0.294], [6.212, 5.38, -0.294], [4.659, 2.69, -0.294], [3.106, 5.38, -0.294], [1.553, 8.069, -0.294], [4.659, 8.069, -0.294], [4.659, 9.863, 0.294], [1.553, 9.863, 0.294], [6.212, 1.793, 0.294], [4.659, 4.483, 0.294], [3.106, 1.793, 0.294], [1.553, 4.483, 0.294], [6.212, 7.173, 0.294], [3.106, 7.173, 0.294], [4.659, 9.863, 2.193], [1.553, 9.863, 2.193], [6.212, 1.793, 2.193], [4.659, 4.483, 2.193], [3.106, 1.793, 2.193], [1.553, 4.483, 2.193], [6.212, 7.173, 2.193], [3.106, 7.173, 2.193], [0.0, 0.0, 2.781], [3.106, 0.0, 2.781], [1.553, 2.69, 2.781], [6.212, 5.38, 2.781], [4.659, 2.69, 2.781], [3.106, 5.38, 2.781], [1.553, 8.069, 2.781], [4.659, 8.069, 2.781], [0.003, 0.002, 4.69], [3.104, 0.002, 4.695], [1.55, 2.692, 4.691], [6.214, 5.38, 4.69], [4.661, 2.686, 4.695], [3.108, 5.377, 4.694], [1.55, 8.07, 4.687], [4.658, 8.072, 4.69], [4.662, 9.867, 5.258], [1.551, 9.86, 5.263], [6.216, 1.791, 5.269], [4.665, 4.481, 5.26], [3.101, 1.798, 5.264], [1.552, 4.482, 5.265], [6.21, 7.173, 5.26], [3.103, 7.176, 5.253], [3.1, 7.18, 7.163], [4.665, 9.876, 7.172], [4.674, 4.479, 7.176], [6.204, 7.172, 7.176], [1.553, 9.851, 7.182], [3.094, 1.808, 7.184], [1.554, 4.484, 7.187], [0.008, 1.788, 7.196], [3.118, 5.386, 7.706], [3.104, 0.007, 7.718], [4.65, 8.081, 7.72], [4.661, 2.685, 7.733], [1.546, 8.056, 7.742], [0.005, 5.385, 7.745], [0.01, 10.753, 7.751], [1.546, 2.7, 7.768], [3.149, 5.387, 9.613], [3.096, 0.024, 9.624], [4.632, 8.104, 9.633], [4.662, 2.669, 9.658], [1.524, 8.028, 9.684], [0.013, 5.388, 9.691], [0.035, 10.736, 9.701], [1.524, 2.719, 9.745], [4.677, 4.466, 10.231], [1.6, 9.824, 10.239], [3.102, 1.792, 10.254], [6.153, 7.183, 10.261], [4.626, 9.888, 10.263], [1.591, 4.541, 10.263], [3.109, 7.18, 10.286], [6.186, 1.769, 10.294], [2.731, 5.608, 12.458], [2.756, 9.178, 12.501], [4.95, 0.248, 12.608], [4.994, 7.364, 12.628], [4.945, 3.866, 12.712], [2.738, 2.036, 12.768], [0.384, 9.193, 13.281], [0.419, 5.612, 13.297], [0.315, 2.033, 13.433], [3.21, 7.386, 14.563], [3.19, 0.139, 14.571], [3.15, 3.908, 14.619], [5.617, 0.192, 15.568], [5.585, 7.438, 15.658], [5.628, 3.825, 15.581], [1.664, 9.147, 15.654], [1.713, 2.002, 15.682], [1.641, 5.676, 15.69], [4.142, 5.588, 16.767], [4.092, 9.203, 16.82], [4.176, 2.035, 16.727], [0.93, 3.814, 17.661], [0.998, 7.409, 17.71], [0.995, 0.217, 17.636], [4.818, 3.802, 18.921], [4.793, 7.336, 18.78], [4.812, 0.3, 18.741], [2.47, 5.557, 18.775], [2.465, 9.212, 18.871], [2.479, 2.048, 18.724], [0.125, 5.599, 20.0], [-0.037, 9.203, 19.871], [0.154, 2.024, 19.986], [3.067, 3.803, 20.86], [3.111, 7.272, 20.791], [3.113, 0.378, 20.769], [5.49, 3.822, 22.048], [5.572, 7.396, 21.942], [5.568, 0.239, 21.913], [1.607, 5.561, 22.143], [1.65, 9.201, 21.812], [1.598, 2.07, 22.152], [4.074, 5.649, 23.083], [3.955, 9.201, 22.858], [4.078, 1.986, 23.066]]}, "structure_relaxed_in_r2scan": {"lattice_angstrom": [[6.212, 0.0, 0.0], [0.0, 10.759, 0.0], [0.817, -4.237, 38.717]], "species": ["Ga", "Ga", "Ga", "Au", "Au", "Au", "Au", "Au", "Au", "Ga", "Ga", "Ga", "Ga", "Ga", "Ga", "N", "N", "N", "N", "N", "N", "N", "N", "Al", "Al", "Al", "Al", "Al", "Al", "Al", "Al", "N", "N", "N", "N", "N", "N", "N", "N", "Al", "Al", "Al", "Al", "Al", "Al", "Al", "Al", "N", "N", "N", "N", "N", "N", "N", "N", "Al", "Al", "Al", "Al", "Al", "Al", "Al", "Al", "N", "N", "N", "N", "N", "N", "N", "N", "Al", "Al", "Al", "Al", "Al", "Al", "Al", "Al", "N", "N", "N", "N", "N", "N", "N", "N", "Al", "Al", "Al", "Al", "Al", "Al", "Al", "Al", "N", "N", "N", "N", "N", "N", "N", "N", "Al", "Al", "Al", "Al", "Al", "Al", "Al", "Al", "N", "N", "N", "N", "N", "N", "N", "N", "Al", "Al", "Al", "Al", "Al", "Al", "Al", "Al", "N", "N", "N", "N", "N", "N", "N", "N", "Al", "Al", "Al", "Al", "Al", "Al", "Al", "Al", "N", "N", "N", "N", "N", "N", "N", "N", "Al", "Al", "Al", "Al", "Al", "Al", "Al", "Al", "Au", "Au", "Au", "Au", "Au", "Au", "Ga", "Ga", "Ga", "Ga", "Ga", "Ga", "Au", "Au", "Au", "Au", "Au", "Au", "Ga", "Ga", "Ga", "Ga", "Ga", "Ga", "Au", "Au", "Au", "Au", "Au", "Au", "Ga", "Ga", "Ga", "Ga", "Ga", "Ga", "Au", "Au", "Au", "Au", "Au", "Au", "Ga", "Ga", "Ga"], "cartesian_positions_angstrom": [[0.31, 4.068, -14.727], [0.33, 1.296, -14.731], [5.966, 8.069, -14.489], [3.892, 4.233, -13.943], [3.906, 1.159, -13.923], [1.503, 6.124, -13.835], [1.509, 10.002, -13.818], [1.12, 2.684, -12.593], [4.784, 8.072, -12.274], [5.885, 5.656, -12.23], [5.894, 10.485, -12.207], [4.807, 2.713, -12.184], [1.932, 8.056, -12.193], [3.35, 5.81, -12.119], [3.351, 10.332, -12.113], [1.545, 2.689, -10.313], [6.193, 5.392, -10.28], [4.656, 2.695, -10.267], [6.191, 10.75, -10.254], [1.576, 8.066, -10.243], [3.106, 5.413, -10.224], [3.108, 10.732, -10.22], [4.669, 8.073, -9.989], [1.544, 4.471, -9.752], [3.075, 1.793, -9.736], [0.023, 1.792, -9.707], [4.654, 4.494, -9.662], [1.538, 9.861, -9.664], [0.016, 7.176, -9.634], [4.664, 9.859, -9.578], [3.115, 7.187, -9.571], [1.55, 4.479, -7.811], [3.101, 1.795, -7.807], [-0.001, 1.793, -7.792], [4.658, 4.481, -7.77], [1.545, 9.861, -7.76], [0.027, 7.159, -7.728], [3.092, 7.167, -7.695], [4.66, 9.886, -7.698], [1.552, 2.695, -7.206], [4.655, 2.682, -7.194], [0.01, 5.368, -7.173], [3.094, 5.366, -7.17], [3.096, 0.015, -7.167], [4.67, 8.067, -7.177], [0.004, 0.015, -7.156], [1.552, 8.074, -7.135], [0.004, 0.009, -5.261], [3.1, 0.008, -5.268], [1.552, 2.692, -5.291], [6.213, 5.373, -5.271], [4.657, 2.687, -5.286], [3.103, 5.371, -5.269], [1.552, 8.077, -5.247], [4.663, 8.069, -5.267], [4.658, 9.864, -4.688], [1.553, 9.868, -4.672], [6.213, 1.798, -4.684], [4.658, 4.478, -4.685], [3.103, 1.797, -4.684], [1.552, 4.478, -4.681], [6.211, 7.17, -4.68], [3.11, 7.171, -4.684], [4.659, 9.863, -2.781], [1.553, 9.863, -2.781], [6.212, 1.793, -2.781], [4.659, 4.483, -2.781], [3.106, 1.793, -2.781], [1.553, 4.483, -2.781], [6.212, 7.173, -2.781], [3.106, 7.173, -2.781], [0.0, 0.0, -2.193], [3.106, 0.0, -2.193], [1.553, 2.69, -2.193], [6.212, 5.38, -2.193], [4.659, 2.69, -2.193], [3.106, 5.38, -2.193], [1.553, 8.069, -2.193], [4.659, 8.069, -2.193], [0.0, 0.0, -0.294], [3.106, 0.0, -0.294], [1.553, 2.69, -0.294], [6.212, 5.38, -0.294], [4.659, 2.69, -0.294], [3.106, 5.38, -0.294], [1.553, 8.069, -0.294], [4.659, 8.069, -0.294], [4.659, 9.863, 0.294], [1.553, 9.863, 0.294], [6.212, 1.793, 0.294], [4.659, 4.483, 0.294], [3.106, 1.793, 0.294], [1.553, 4.483, 0.294], [6.212, 7.173, 0.294], [3.106, 7.173, 0.294], [4.659, 9.863, 2.193], [1.553, 9.863, 2.193], [6.212, 1.793, 2.193], [4.659, 4.483, 2.193], [3.106, 1.793, 2.193], [1.553, 4.483, 2.193], [6.212, 7.173, 2.193], [3.106, 7.173, 2.193], [0.0, 0.0, 2.781], [3.106, 0.0, 2.781], [1.553, 2.69, 2.781], [6.212, 5.38, 2.781], [4.659, 2.69, 2.781], [3.106, 5.38, 2.781], [1.553, 8.069, 2.781], [4.659, 8.069, 2.781], [0.003, 0.002, 4.683], [3.104, 0.004, 4.686], [1.55, 2.69, 4.683], [6.214, 5.377, 4.681], [4.66, 2.684, 4.687], [3.107, 5.374, 4.686], [1.548, 8.067, 4.676], [4.657, 8.072, 4.68], [4.661, 9.867, 5.265], [1.553, 9.857, 5.268], [6.216, 1.791, 5.282], [4.665, 4.477, 5.269], [3.1, 1.798, 5.276], [1.55, 4.478, 5.277], [6.208, 7.169, 5.267], [3.101, 7.173, 5.259], [3.096, 7.172, 7.152], [4.665, 9.875, 7.163], [4.673, 4.47, 7.169], [6.196, 7.165, 7.166], [1.557, 9.845, 7.168], [3.092, 1.806, 7.183], [1.551, 4.477, 7.186], [0.008, 1.787, 7.196], [3.119, 5.38, 7.728], [3.103, 0.005, 7.74], [4.643, 8.078, 7.738], [4.659, 2.68, 7.766], [1.54, 8.048, 7.759], [0.001, 5.38, 7.774], [0.015, 10.746, 7.767], [1.546, 2.697, 7.81], [3.157, 5.379, 9.603], [3.095, 0.026, 9.625], [4.616, 8.11, 9.625], [4.658, 2.662, 9.675], [1.511, 8.016, 9.666], [0.006, 5.384, 9.691], [0.049, 10.727, 9.682], [1.525, 2.716, 9.77], [4.673, 4.466, 10.261], [1.608, 9.806, 10.259], [3.107, 1.782, 10.307], [6.137, 7.181, 10.28], [4.633, 9.892, 10.271], [1.592, 4.557, 10.302], [3.096, 7.172, 10.304], [6.181, 1.748, 10.306], [2.658, 5.607, 12.448], [2.699, 9.2, 12.5], [4.914, 0.27, 12.576], [4.929, 7.352, 12.591], [4.899, 3.895, 12.736], [2.697, 2.032, 12.814], [0.319, 9.189, 13.251], [0.377, 5.641, 13.296], [0.244, 2.046, 13.508], [3.196, 7.408, 14.519], [3.21, 0.137, 14.58], [3.123, 3.928, 14.638], [5.63, 0.2, 15.516], [5.579, 7.517, 15.577], [5.61, 3.784, 15.579], [1.678, 9.169, 15.62], [1.733, 1.998, 15.708], [1.625, 5.709, 15.661], [4.186, 5.658, 16.762], [4.096, 9.213, 16.878], [4.183, 1.989, 16.756], [0.955, 3.836, 17.63], [0.948, 7.456, 17.677], [0.964, 0.199, 17.628], [4.796, 3.838, 18.785], [4.789, 7.363, 18.808], [4.79, 0.294, 18.765], [2.455, 5.612, 18.721], [2.45, 9.218, 18.887], [2.451, 2.047, 18.737], [0.11, 5.583, 19.992], [0.016, 9.217, 19.899], [0.089, 2.068, 19.991], [3.176, 3.821, 20.791], [3.167, 7.275, 20.813], [3.181, 0.372, 20.807], [5.539, 3.828, 22.016], [5.633, 7.405, 21.929], [5.633, 0.246, 21.921], [1.685, 5.522, 22.035], [1.726, 9.208, 21.807], [1.686, 2.114, 22.028], [4.1, 5.647, 23.064], [3.996, 9.202, 22.88], [4.097, 2.014, 23.049]]}}, {"contact_face": "(001)", "contact_strains_percent": [0.3, -0.5], "area_angstrom2": 66.8, "formula": "Al72Au23Ga27N72", "electron_barrier_eV": 2.51, "hole_barrier_eV": 3.1, "interface_energy_J_per_m2": 1.8, "rough_electron_barrier_at_the_opposite_face_eV": 2.74, "k_mesh": [4, 4, 1], "largest_force_eV_per_angstrom": 0.039, "relaxation_settled": true, "thickest_mixed_layer_angstrom": 0.0, "contact_atoms": 50, "contact_atoms_over_3.6_angstrom_from_the_semiconductors": 33, "structure_from_the_learned_potential": {"lattice_angstrom": [[6.212, 0.0, 0.0], [0.0, 10.759, 0.0], [-1.794, -1.871, 36.637]], "species": ["Ga", "Ga", "Ga", "Au", "Au", "Au", "Au", "Au", "Au", "Ga", "Ga", "Ga", "Ga", "Ga", "Ga", "Ga", "N", "N", "N", "N", "N", "N", "N", "N", "Al", "Al", "Al", "Al", "Al", "Al", "Al", "Al", "N", "N", "N", "N", "N", "N", "N", "N", "Al", "Al", "Al", "Al", "Al", "Al", "Al", "Al", "N", "N", "N", "N", "N", "N", "N", "N", "Al", "Al", "Al", "Al", "Al", "Al", "Al", "Al", "N", "N", "N", "N", "N", "N", "N", "N", "Al", "Al", "Al", "Al", "Al", "Al", "Al", "Al", "N", "N", "N", "N", "N", "N", "N", "N", "Al", "Al", "Al", "Al", "Al", "Al", "Al", "Al", "N", "N", "N", "N", "N", "N", "N", "N", "Al", "Al", "Al", "Al", "Al", "Al", "Al", "Al", "N", "N", "N", "N", "N", "N", "N", "N", "Al", "Al", "Al", "Al", "Al", "Al", "Al", "Al", "N", "N", "N", "N", "N", "N", "N", "N", "Al", "Al", "Al", "Al", "Al", "Al", "Al", "Al", "N", "N", "N", "N", "N", "N", "N", "N", "Al", "Al", "Al", "Al", "Al", "Al", "Al", "Al", "Au", "Au", "Au", "Au", "Ga", "Au", "Ga", "Ga", "Ga", "Ga", "Ga", "Ga", "Au", "Au", "Au", "Au", "Au", "Au", "Ga", "Ga", "Ga", "Ga", "Ga", "Ga", "Ga", "Au", "Au", "Au", "Au", "Au", "Au", "Ga", "Ga", "Ga"], "cartesian_positions_angstrom": [[3.447, 4.796, -15.78], [3.395, 1.259, -15.302], [2.574, 7.624, -14.763], [1.579, 10.029, -14.652], [0.084, 3.745, -13.849], [4.558, 10.124, -13.842], [4.634, 6.254, -13.97], [3.117, 3.354, -13.804], [1.587, 7.962, -12.463], [0.12, 0.104, -12.212], [0.242, 5.658, -12.223], [2.893, 5.466, -12.254], [4.798, 2.363, -12.227], [2.824, 0.027, -12.181], [4.92, 8.149, -12.26], [1.477, 2.383, -12.173], [0.003, 5.401, -10.286], [4.674, 8.076, -10.31], [3.106, 5.377, -10.3], [4.664, 2.666, -10.274], [3.086, -0.006, -10.24], [6.21, 10.748, -10.237], [1.539, 2.681, -10.238], [1.551, 8.076, -10.188], [4.663, 4.48, -9.718], [3.108, 7.183, -9.696], [4.65, 9.858, -9.669], [1.549, 4.485, -9.675], [1.54, 9.843, -9.63], [3.104, 1.793, -9.644], [0.01, 7.187, -9.648], [6.206, 1.78, -9.62], [4.662, 4.478, -7.816], [3.119, 7.169, -7.796], [4.654, 9.859, -7.781], [1.553, 4.483, -7.79], [3.107, 1.794, -7.768], [1.55, 9.867, -7.75], [6.204, 7.171, -7.769], [6.208, 1.791, -7.752], [3.112, 5.379, -7.186], [1.558, 8.062, -7.177], [6.208, 5.377, -7.178], [4.656, 8.066, -7.163], [4.656, 2.697, -7.165], [3.104, -0.001, -7.159], [1.553, 2.693, -7.162], [6.206, 10.754, -7.154], [-0.004, -0.002, -5.27], [3.107, 0.0, -5.273], [1.553, 2.691, -5.275], [6.21, 5.376, -5.284], [4.657, 2.693, -5.277], [3.108, 5.377, -5.29], [1.556, 8.064, -5.282], [4.657, 8.069, -5.275], [4.657, 9.861, -4.67], [1.552, 9.859, -4.676], [6.21, 1.794, -4.674], [4.658, 4.484, -4.675], [3.106, 1.794, -4.673], [1.554, 4.484, -4.677], [6.213, 7.171, -4.679], [3.106, 7.169, -4.676], [4.659, 9.863, -2.781], [1.553, 9.863, -2.781], [6.212, 1.793, -2.781], [4.659, 4.483, -2.781], [3.106, 1.793, -2.781], [1.553, 4.483, -2.781], [6.212, 7.173, -2.781], [3.106, 7.173, -2.781], [0.0, 0.0, -2.193], [3.106, 0.0, -2.193], [1.553, 2.69, -2.193], [6.212, 5.38, -2.193], [4.659, 2.69, -2.193], [3.106, 5.38, -2.193], [1.553, 8.069, -2.193], [4.659, 8.069, -2.193], [0.0, 0.0, -0.294], [3.106, 0.0, -0.294], [1.553, 2.69, -0.294], [6.212, 5.38, -0.294], [4.659, 2.69, -0.294], [3.106, 5.38, -0.294], [1.553, 8.069, -0.294], [4.659, 8.069, -0.294], [4.659, 9.863, 0.294], [1.553, 9.863, 0.294], [6.212, 1.793, 0.294], [4.659, 4.483, 0.294], [3.106, 1.793, 0.294], [1.553, 4.483, 0.294], [6.212, 7.173, 0.294], [3.106, 7.173, 0.294], [4.659, 9.863, 2.193], [1.553, 9.863, 2.193], [6.212, 1.793, 2.193], [4.659, 4.483, 2.193], [3.106, 1.793, 2.193], [1.553, 4.483, 2.193], [6.212, 7.173, 2.193], [3.106, 7.173, 2.193], [0.0, 0.0, 2.781], [3.106, 0.0, 2.781], [1.553, 2.69, 2.781], [6.212, 5.38, 2.781], [4.659, 2.69, 2.781], [3.106, 5.38, 2.781], [1.553, 8.069, 2.781], [4.659, 8.069, 2.781], [0.003, -0.001, 4.688], [3.108, 0.002, 4.684], [1.554, 2.696, 4.689], [6.207, 5.38, 4.696], [4.66, 2.695, 4.689], [3.106, 5.38, 4.695], [1.551, 8.065, 4.692], [4.659, 8.063, 4.693], [4.659, 9.859, 5.247], [1.558, 9.859, 5.254], [6.214, 1.797, 5.247], [4.655, 4.485, 5.27], [3.108, 1.796, 5.251], [1.55, 4.491, 5.263], [6.212, 7.17, 5.273], [3.103, 7.171, 5.268], [6.219, 1.796, 7.158], [4.663, 9.856, 7.154], [1.568, 9.858, 7.169], [1.546, 4.5, 7.181], [3.111, 1.798, 7.165], [3.099, 7.174, 7.192], [4.65, 4.483, 7.206], [-0.0, 7.17, 7.206], [0.006, 10.755, 7.688], [1.557, 2.704, 7.711], [3.122, 0.004, 7.717], [3.094, 5.386, 7.759], [4.652, 8.073, 7.738], [4.668, 2.677, 7.726], [6.204, 5.376, 7.766], [1.552, 8.077, 7.758], [0.01, 10.748, 9.591], [1.556, 2.723, 9.615], [3.15, 0.017, 9.639], [3.087, 5.392, 9.712], [4.644, 8.075, 9.664], [6.17, 5.363, 9.728], [1.542, 8.092, 9.712], [4.692, 2.647, 9.676], [0.067, 1.753, 10.196], [4.691, 9.866, 10.231], [3.076, 1.806, 10.247], [3.1, 7.2, 10.284], [4.609, 4.432, 10.231], [1.541, 4.475, 10.324], [-0.021, 7.183, 10.246], [1.574, 9.918, 10.234], [1.482, 0.771, 12.37], [3.319, 2.988, 12.621], [1.025, 4.814, 12.826], [5.462, 9.89, 12.743], [2.976, 9.365, 12.723], [3.173, 6.85, 12.857], [5.854, 7.279, 12.859], [-0.281, 2.559, 13.007], [4.572, 4.919, 13.725], [3.985, 0.851, 14.051], [1.515, 6.622, 14.924], [1.654, 9.839, 14.88], [-0.004, 1.05, 15.511], [0.109, 4.481, 15.683], [-0.448, 8.329, 15.291], [2.888, 0.839, 16.452], [3.258, 4.842, 16.113], [3.02, 8.194, 16.369], [4.794, 2.757, 16.884], [5.148, 6.494, 17.015], [4.918, 9.971, 17.102], [2.0, 2.808, 14.944], [0.834, 1.011, 18.177], [1.366, 4.602, 17.982], [1.166, 8.107, 18.17], [2.999, 2.635, 18.745], [3.148, 6.436, 18.75], [2.898, 10.201, 19.003], [5.835, 3.06, 19.33], [6.137, 6.183, 19.48], [5.926, 9.754, 19.525], [4.525, 1.004, 20.449], [4.044, 4.678, 20.42], [3.848, 8.204, 20.489]]}, "structure_relaxed_in_r2scan": {"lattice_angstrom": [[6.212, 0.0, 0.0], [0.0, 10.759, 0.0], [-1.732, -1.875, 36.533]], "species": ["Ga", "Ga", "Ga", "Au", "Au", "Au", "Au", "Au", "Au", "Ga", "Ga", "Ga", "Ga", "Ga", "Ga", "Ga", "N", "N", "N", "N", "N", "N", "N", "N", "Al", "Al", "Al", "Al", "Al", "Al", "Al", "Al", "N", "N", "N", "N", "N", "N", "N", "N", "Al", "Al", "Al", "Al", "Al", "Al", "Al", "Al", "N", "N", "N", "N", "N", "N", "N", "N", "Al", "Al", "Al", "Al", "Al", "Al", "Al", "Al", "N", "N", "N", "N", "N", "N", "N", "N", "Al", "Al", "Al", "Al", "Al", "Al", "Al", "Al", "N", "N", "N", "N", "N", "N", "N", "N", "Al", "Al", "Al", "Al", "Al", "Al", "Al", "Al", "N", "N", "N", "N", "N", "N", "N", "N", "Al", "Al", "Al", "Al", "Al", "Al", "Al", "Al", "N", "N", "N", "N", "N", "N", "N", "N", "Al", "Al", "Al", "Al", "Al", "Al", "Al", "Al", "N", "N", "N", "N", "N", "N", "N", "N", "Al", "Al", "Al", "Al", "Al", "Al", "Al", "Al", "N", "N", "N", "N", "N", "N", "N", "N", "Al", "Al", "Al", "Al", "Al", "Al", "Al", "Al", "Au", "Au", "Au", "Au", "Ga", "Au", "Ga", "Ga", "Ga", "Ga", "Ga", "Ga", "Au", "Au", "Au", "Au", "Au", "Au", "Ga", "Ga", "Ga", "Ga", "Ga", "Ga", "Ga", "Au", "Au", "Au", "Au", "Au", "Au", "Ga", "Ga", "Ga"], "cartesian_positions_angstrom": [[3.381, 4.851, -15.692], [3.329, 1.248, -15.292], [2.596, 7.695, -14.716], [1.504, 10.076, -14.572], [0.019, 3.738, -13.833], [4.569, 10.186, -13.805], [4.61, 6.288, -13.903], [3.144, 3.307, -13.763], [1.561, 8.129, -12.402], [0.157, 0.106, -12.173], [0.31, 5.721, -12.253], [2.859, 5.478, -12.247], [4.799, 2.214, -12.215], [2.83, 0.132, -12.162], [4.877, 8.174, -12.227], [1.442, 2.377, -12.177], [0.009, 5.411, -10.292], [4.672, 8.078, -10.269], [3.108, 5.385, -10.281], [4.668, 2.66, -10.259], [3.083, 0.001, -10.198], [6.215, 10.742, -10.185], [1.537, 2.688, -10.224], [1.556, 8.078, -10.127], [4.672, 4.482, -9.75], [3.111, 7.18, -9.683], [4.649, 9.862, -9.66], [1.548, 4.493, -9.692], [1.546, 9.844, -9.611], [3.103, 1.803, -9.646], [0.009, 7.184, -9.645], [6.209, 1.783, -9.62], [4.665, 4.478, -7.814], [3.12, 7.167, -7.767], [4.653, 9.859, -7.754], [1.553, 4.485, -7.783], [3.106, 1.798, -7.752], [1.552, 9.868, -7.716], [6.203, 7.168, -7.747], [6.21, 1.791, -7.736], [3.116, 5.376, -7.195], [1.559, 8.061, -7.181], [6.207, 5.374, -7.185], [4.657, 8.067, -7.161], [4.658, 2.701, -7.175], [3.106, 0.003, -7.158], [1.554, 2.697, -7.169], [6.206, 10.755, -7.155], [-0.004, 0.001, -5.258], [3.108, 0.004, -5.26], [1.554, 2.694, -5.27], [6.211, 5.376, -5.279], [4.658, 2.696, -5.273], [3.109, 5.376, -5.284], [1.555, 8.065, -5.272], [4.658, 8.07, -5.263], [4.658, 9.862, -4.676], [1.553, 9.859, -4.684], [6.211, 1.796, -4.682], [4.659, 4.484, -4.682], [3.106, 1.797, -4.68], [1.554, 4.485, -4.685], [6.214, 7.17, -4.686], [3.106, 7.169, -4.684], [4.659, 9.863, -2.781], [1.553, 9.863, -2.781], [6.212, 1.793, -2.781], [4.659, 4.483, -2.781], [3.106, 1.793, -2.781], [1.553, 4.483, -2.781], [6.212, 7.173, -2.781], [3.106, 7.173, -2.781], [0.0, 0.0, -2.193], [3.106, 0.0, -2.193], [1.553, 2.69, -2.193], [6.212, 5.38, -2.193], [4.659, 2.69, -2.193], [3.106, 5.38, -2.193], [1.553, 8.069, -2.193], [4.659, 8.069, -2.193], [0.0, 0.0, -0.294], [3.106, 0.0, -0.294], [1.553, 2.69, -0.294], [6.212, 5.38, -0.294], [4.659, 2.69, -0.294], [3.106, 5.38, -0.294], [1.553, 8.069, -0.294], [4.659, 8.069, -0.294], [4.659, 9.863, 0.294], [1.553, 9.863, 0.294], [6.212, 1.793, 0.294], [4.659, 4.483, 0.294], [3.106, 1.793, 0.294], [1.553, 4.483, 0.294], [6.212, 7.173, 0.294], [3.106, 7.173, 0.294], [4.659, 9.863, 2.193], [1.553, 9.863, 2.193], [6.212, 1.793, 2.193], [4.659, 4.483, 2.193], [3.106, 1.793, 2.193], [1.553, 4.483, 2.193], [6.212, 7.173, 2.193], [3.106, 7.173, 2.193], [0.0, 0.0, 2.781], [3.106, 0.0, 2.781], [1.553, 2.69, 2.781], [6.212, 5.38, 2.781], [4.659, 2.69, 2.781], [3.106, 5.38, 2.781], [1.553, 8.069, 2.781], [4.659, 8.069, 2.781], [0.006, -0.007, 4.679], [3.109, -0.002, 4.677], [1.558, 2.696, 4.678], [6.208, 5.38, 4.685], [4.661, 2.692, 4.679], [3.105, 5.38, 4.686], [1.551, 8.064, 4.686], [4.66, 8.061, 4.686], [4.661, 9.855, 5.261], [1.562, 9.854, 5.269], [6.218, 1.792, 5.25], [4.657, 4.485, 5.278], [3.108, 1.791, 5.261], [1.548, 4.489, 5.275], [6.213, 7.166, 5.29], [3.103, 7.17, 5.28], [6.227, 1.786, 7.136], [4.665, 9.85, 7.155], [1.573, 9.852, 7.172], [1.54, 4.495, 7.177], [3.111, 1.789, 7.157], [3.099, 7.172, 7.186], [4.649, 4.479, 7.186], [0.001, 7.161, 7.208], [0.01, 10.753, 7.712], [1.556, 2.697, 7.732], [3.127, 0.001, 7.752], [3.094, 5.382, 7.778], [4.654, 8.066, 7.772], [4.676, 2.671, 7.732], [6.196, 5.364, 7.814], [1.553, 8.07, 7.794], [0.017, 10.746, 9.593], [1.556, 2.712, 9.615], [3.158, 0.014, 9.663], [3.079, 5.397, 9.685], [4.645, 8.075, 9.674], [6.155, 5.346, 9.749], [1.548, 8.093, 9.727], [4.708, 2.63, 9.62], [0.063, 1.759, 10.221], [4.706, 9.866, 10.254], [3.098, 1.828, 10.262], [3.106, 7.185, 10.304], [4.569, 4.391, 10.288], [1.556, 4.465, 10.347], [-0.016, 7.172, 10.301], [1.574, 9.925, 10.256], [1.524, 0.756, 12.386], [3.372, 3.212, 12.462], [1.047, 4.867, 12.832], [5.407, 9.98, 12.753], [2.96, 9.334, 12.875], [3.174, 6.833, 12.87], [5.781, 7.319, 12.805], [-0.265, 2.582, 12.979], [4.679, 4.984, 13.817], [3.864, 1.07, 13.954], [1.44, 6.662, 14.858], [1.532, 9.892, 14.955], [-0.123, 1.075, 15.394], [0.177, 4.507, 15.783], [-0.554, 8.298, 15.23], [2.856, 0.948, 16.456], [3.19, 4.897, 16.041], [2.991, 8.193, 16.281], [4.783, 2.807, 16.856], [5.131, 6.492, 17.029], [4.87, 10.022, 17.07], [1.974, 2.791, 14.788], [0.765, 1.006, 18.083], [1.374, 4.69, 18.087], [1.137, 8.118, 18.082], [3.008, 2.729, 18.723], [3.141, 6.465, 18.74], [2.819, 10.209, 18.886], [5.868, 3.065, 19.292], [6.067, 6.283, 19.512], [5.888, 9.729, 19.485], [4.426, 1.042, 20.308], [4.086, 4.653, 20.392], [3.853, 8.305, 20.398]]}}], "notes_on_the_results": {"notes": ["the search could add or remove atoms at the chemical potentials given, as if from a reservoir, and the interface energy includes what that gained; had the two crystals been their only source, with pure elements left over, the same cells would give 1.76 J/m², or less if those elements reacted in turn"]}, "run_times": ["structure search with the learned potential PET-MAD, 2 runs (194 to 204 atoms): 971 to 1,116 s each on 16 vCPUs (AMD EPYC).", "r²SCAN relaxation in our DFT code, 2 runs (194 to 204 atoms): 485 to 494 s each on 16 vCPUs (Intel Xeon).", "r²SCAN single point in our DFT code (204 atoms): 1,583 s on 16 vCPUs (Intel Xeon).", "r²SCAN single point in our DFT code (194 atoms): 357 s on 16 vCPUs (Intel Xeon)."]}